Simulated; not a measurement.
{"formula": "Mn2CoRhAs2", "space_group": "Pm", "property": "relaxed structure and formation energy", "method": {"name": "r²SCAN", "program": "dft", "known_error": "On magnetic metals in our tests, it missed measured formation enthalpies by 0.08 eV per atom and volumes by 2% on average. Its competing phases and elements may have used any of our builds. Put on one zero, their energies agreed within 0.13 meV per atom in nine of ten, but about one magnetic run in fifty ended in another state."}, "notes": ["A learned potential took the relaxation's first steps, and DFT finished it. No distortion of lower symmetry was looked for, except any that an order of spins or orbitals brings, so the crystal may be unstable against one.", "The hull is built from a list of measured and predicted phases of these elements, in the same method. Most of those were relaxed by a learned potential and then loosely by DFT, which in a few left the potential's cell as it was.", "In our tests the cohesive energies of 22 transition metals missed by 0.4 eV per atom on average, and a compound carries its elements' errors in proportion.", "The states at the Fermi level are averaged over about 0.1 eV.", "A label such as Mn1 counts that element's sites, in the structure's order.", "Our list of phases has no other structure of this formula, so none was compared.", "The relaxed crystal is itself among the listed phases, one from the Materials Project.", "r²SCAN puts the magnetic metals Cr, Fe and Co too low in energy beside many of their compounds, so one that has been made can seem unstable, most of all where that element is among its competing phases. In our tests, the formation energies of CoSb, Co₂P, Zr₂Co, HfCo₂, FeGe, FeSi and Cr₃Si lay about 0.1 to 0.2 eV per atom above measured ones, but those of Pt's alloys with Cr or Fe (CrPt₃, FePt, FePt₃ and Fe₃Pt) lay about as far below.", "r²SCAN can give a metal moments that are too large, or that the real one lacks, and can choose the wrong order.", "r²SCAN's large moments on Mn made several metals' volumes over 5% too large in our tests."], "structure": {"cell": {"a": 6.297, "b": 3.664, "c": 11.035, "beta": 90.53}, "sites": [["Mn", "1a", 0, 0, 0], ["Mn", "1a", -0.0116, 0, 0.4071], ["Mn", "1a", 0.0979, 0, 0.6981], ["Mn", "1a", 0.4882, 0, 0.4897], ["Mn", "1a", 0.4928, 0, 0.9096], ["Mn", "1a", 0.6024, 0, 0.2019], ["Co", "1b", 0.3249, 0.5, 0.3304], ["Co", "1b", 0.4296, 0.5, 0.6984], ["Co", "1b", 0.9392, 0.5, 0.2057], ["Rh", "1b", 0.3245, 0.5, 0.0741], ["Rh", "1b", 0.8206, 0.5, 0.8315], ["Rh", "1b", 0.8221, 0.5, 0.5713], ["As", "1a", 0.187, 0, 0.2134], ["As", "1a", 0.6671, 0, 0.6998], ["As", "1b", 0.2031, 0.5, 0.8631], ["As", "1b", 0.2037, 0.5, 0.5298], ["As", "1b", 0.6925, 0.5, 0.3615], ["As", "1b", 0.7074, 0.5, 0.042]], "relaxed_in": "r²SCAN", "before_relaxation": {"source": "a calculated one from the Materials Project", "space_group": "Pm", "cell": {"a": 6.27, "b": 3.63, "c": 11.032, "beta": 90.61}, "sites": [["Mn", "1a", 0, 0, 0], ["Mn", "1a", 0.0009, 0, 0.4004], ["Mn", "1a", 0.1148, 0, 0.6971], ["Mn", "1a", 0.4944, 0, 0.4925], ["Mn", "1a", 0.4973, 0, 0.9006], ["Mn", "1a", 0.6106, 0, 0.2013], ["Co", "1b", 0.3296, 0.5, 0.3282], ["Co", "1b", 0.44, 0.5, 0.6965], ["Co", "1b", 0.945, 0.5, 0.2023], ["Rh", "1b", 0.3295, 0.5, 0.0718], ["Rh", "1b", 0.8309, 0.5, 0.83], ["Rh", "1b", 0.8323, 0.5, 0.5662], ["As", "1a", 0.1948, 0, 0.2087], ["As", "1a", 0.6817, 0, 0.6968], ["As", "1b", 0.2132, 0.5, 0.8607], ["As", "1b", 0.2144, 0.5, 0.528], ["As", "1b", 0.6983, 0.5, 0.3583], ["As", "1b", 0.7114, 0.5, 0.0392]]}}, "values": {"formation_energy_eV_per_atom": -0.402, "energy_above_hull_meV_per_atom": 23, "cohesive_energy_eV_per_atom": 4.13, "band_gap_eV": 0.0, "states_at_fermi_level_per_eV_per_atom": 0.46, "unenhanced_sommerfeld_coefficient_mJ_per_K2_per_mol_of_atoms": 1.08, "density_g_per_cm3": 8.25, "volume_Å3_per_atom": 14.14, "magnetic_order": "ferrimagnetic", "kind_of_order_is_decided_in_this_method": true, "net_moment_μB_per_formula_unit": 6.68, "dimensions_of_bonding": 3, "is_polar": true, "nearest_neighbours_Å": {"Co–As": 2.31, "Rh–As": 2.43, "Mn–As": 2.49}, "neighbours": {"Mn1 and Mn3": "5 As at 2.62 to 2.71 Å, 4 Rh at 2.84 to 2.94 Å and 2 Co at 2.78 to 2.94 Å", "Mn2, Mn4 and Mn6": "5 As at 2.49 to 2.66 Å, 2 Rh at 2.79 to 2.92 Å and 4 Co at 2.73 to 2.97 Å", "Mn5": "5 As (1 at 2.57, 2 at 2.63 and 2 at 2.70 Å), 4 Rh (2 at 2.79 and 2 at 2.90 Å) and 2 Co at 2.99 Å", "Co1 and Co3": "4 As at 2.31 to 2.41 Å, 6 Mn at 2.73 to 2.94 Å, 1 Co at 2.78 Å and 1 Rh at 2.83 to 2.84 Å [CoAs₄ tetrahedron, angles 99 to 116°]", "Co2": "4 As (1 at 2.32, 1 at 2.33 and 2 at 2.36 Å), 6 Mn (2 at 2.78, 2 at 2.97 and 2 at 2.99 Å) and 2 Rh at 2.85 and 2.86 Å [CoAs₄ tetrahedron, angles 102 to 113°]", "Rh1": "4 As (2 at 2.44 and 2 at 2.55 Å), 6 Mn (2 at 2.79, 2 at 2.86 and 2 at 2.89 Å) and 2 Co at 2.83 and 2.84 Å [RhAs₄ tetrahedron, angles 92 to 118°]", "Rh2 and Rh3": "4 As at 2.43 to 2.53 Å, 6 Mn at 2.79 to 2.94 Å, 1 Co at 2.85 to 2.86 Å and 1 Rh at 2.87 Å [RhAs₄ tetrahedron, angles 93 to 119°]", "As1": "4 Co (2 at 2.40 and 2 at 2.41 Å), 3 Mn (1 at 2.49 and 2 at 2.62 Å) and 2 Rh at 2.55 Å [AsCo₄Mn₃Rh₂ tricapped trigonal prism]", "As2": "2 Co at 2.36 Å, 4 Rh (2 at 2.52 and 2 at 2.53 Å) and 3 Mn (2 at 2.57 and 1 at 2.71 Å) [AsCo₂Rh₄Mn₃ tricapped trigonal prism]", "As3 and As6": "1 Co at 2.31 to 2.32 Å, 2 Rh at 2.43 to 2.44 Å and 6 Mn at 2.63 to 2.70 Å", "As4 and As5": "2 Co at 2.33 to 2.34 Å, 1 Rh at 2.45 Å and 6 Mn at 2.60 to 2.70 Å [AsCo₂RhMn₆ tricapped trigonal prism]"}, "shortest_distances_of_other_pairs_Å": {"Mn–Mn": 3.26}, "lowest_mixture_of_other_formulas": [{"formula": "MnCoAs", "space_group": "P4/nmm", "share_of_atoms": 0.5, "formation_energy_eV_per_atom": -0.332, "structure_is_by_analogy": true}, {"formula": "MnRhAs", "space_group": "P-62m", "share_of_atoms": 0.5, "formation_energy_eV_per_atom": -0.518, "structure_is_from": "the Materials Project"}], "energy_above_that_mixture_meV_per_atom": 23}, "notes_on_the_results": {"notes": ["Through its 5 As, each Mn shares edges with 6 Mn, 2 to 4 Co and 2 to 4 Rh, and corners with 10 Mn (Mn–As–Mn 113 to 141°), 2 to 4 Co and 2 to 4 Rh. Through its 4 As, Co1 shares edges with 6 Mn, 1 Co and 1 Rh, and corners with 6 Mn, 6 Co (Co–As–Co 100 to 146°) and 4 Rh. Through its 4 As, Co2 shares edges with 6 Mn and 2 Rh, and corners with 6 Mn, 3 Co (Co–As–Co 102 to 123°) and 7 Rh. Through its 4 As, Co3 shares edges with 6 Mn, 1 Co and 1 Rh, and corners with 6 Mn, 5 Co (Co–As–Co 99 to 146°) and 5 Rh. Through its 4 As, Rh1 shares edges with 6 Mn and 2 Co, and corners with 6 Mn, 6 Co and 4 Rh (Rh–As–Rh 92 to 116°). Through its 4 As, Rh2 shares edges with 6 Mn, 1 Co and 1 Rh, and corners with 6 Mn, 4 Co and 6 Rh (Rh–As–Rh 93 to 135°). Through its 4 As, Rh3 shares edges with 6 Mn, 1 Co and 1 Rh, and corners with 6 Mn, 6 Co and 4 Rh (Rh–As–Rh 93 to 135°).", "The formation energy is relative to antiferromagnetic δ-Mn (lower in r²SCAN than its usual form), ferromagnetic fcc Co (lower in r²SCAN than its usual form), fcc Rh and black As (not its usual form)."]}, "run_times": {"relaxation_and_ground_state": ["The learned potential PET-OMat, first guess at the structure, which DFT may not use (18 atoms): 13 s on 4 vCPUs (Intel Xeon).", "r²SCAN single point, with its SCF unconverged, 11 runs (18 atoms, spin-polarised): from 4.5 min (40 k-points) to 84 min (180 k-points, light settings) on 4 vCPUs, summing to 6.6 h.", "r²SCAN single point, with its SCF unconverged, 5 runs (36 atoms, 90 k-points, spin-polarised, light settings): 6.9 to 14 min each on 16 vCPUs, summing to 46 min.", "r²SCAN single point, 10 runs (spin-polarised): from 41 s to 3.1 min (both of those: 36 atoms, 90 k-points, light settings) on one H100 GPU, summing to 20 min.", "r²SCAN single point, 9 runs (spin-polarised, light settings): from 2.1 min to 15 min (both of those: 18 atoms, 180 k-points) on 16 vCPUs, summing to 73 min.", "r²SCAN single point, 3 runs (18 atoms, 180 k-points, spin-polarised, light settings): 6.8 to 9.9 min each on 4 vCPUs, summing to 25 min.", "r²SCAN single point, 5 runs (spin-polarised, light settings): from 3.3 min (18 atoms, 180 k-points) to 8.9 min (36 atoms, 90 k-points) on 32 vCPUs, summing to 31 min.", "r²SCAN relaxation (18 atoms, 160 k-points, spin-polarised, 6 steps): 52 min on 4 vCPUs (Intel Xeon Platinum 8175M).", "r²SCAN relaxation (18 atoms, 150 k-points, spin-polarised, 3 steps): 26 s on one H100 GPU.", "r²SCAN relaxation (36 atoms, 80 k-points, spin-polarised, 8 steps): 19 min on 16 vCPUs (AMD EPYC).", "r²SCAN single point, 19 runs (spin-polarised, light settings): from 1.7 min (18 atoms, 180 k-points) to 13 min (36 atoms, 90 k-points) on 4 vCPUs, summing to 73 min.", "r²SCAN single point, 7 runs (spin-polarised): from 22 s (18 atoms, 180 k-points, light settings) to 5.0 min (36 atoms, 200 k-points) on 16 vCPUs, summing to 14 min.", "r²SCAN single point, 6 runs (spin-polarised): from 5 s (36 atoms, 90 k-points, light settings) to 9 s (36 atoms, 200 k-points) on one H100 GPU, summing to 42 s.", "r²SCAN relaxation, 2 runs (36 atoms, spin-polarised, 7 steps): 8 s (80 k-points) and 16 s (72 k-points) on one H100 GPU.", "r²SCAN relaxation (36 atoms, 80 k-points, spin-polarised, 6 steps): 3.4 min on 16 vCPUs (AMD EPYC).", "r²SCAN single point with band energies (18 atoms, 400 k-points, bands at 244 k-points, spin-polarised): 6.3 min on 16 vCPUs (Intel Xeon).", "Together these used 96 vCPU-hours and 22 min of an H100."]}}